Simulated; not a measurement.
{"formula": "YbAgSi", "space_group": "P-62m", "property": "magnetic moments under pressure", "method": {"name": "r²SCAN, from cells of slightly less and more volume with the shape and atoms relaxed, at 0 K", "program": "dft", "known_error": "In our tests of r²SCAN on three strongly magnetic metals, the net moment's fall with pressure was within 12% of the measured one in two of them, but three times too small in YFe₂, and in 29 crystals whose d ln m/d ln V was 1 or more, another meta-GGA found no magnetic order in half, and typically differed by a factor of two in the rest."}, "notes": ["The values leave out spin–orbit coupling.", "The remaining notes are on the crystal's structure and ground state.", "A real form can lie above another if it is made at high pressure or temperature. DFT can also misrank two forms, as r²SCAN puts rutile above anatase, and hcp Co above bcc.", "r²SCAN binds trivalent Yb too weakly, by about 0.6 eV for each Yb atom beyond its usual error, and divalent YbCl₂ by 0.4, in our tests against measurement. It also puts Yb's filled 4f levels too high, which narrows the gap of a compound of divalent Yb or closes it."], "caution": "Some of these results are doubtful; see the notes after them.", "values": {"log_moment_slope_with_log_volume": -0.69, "hydrostatic_bulk_modulus_GPa": 80.5}, "structure": {"cell": {"a": 6.981, "c": 4.219}, "sites": [["Yb", "3f", 0.4232, 0, 0], ["Ag", "3g", 0.7538, 0, 0.5], ["Si", "1a", 0, 0, 0], ["Si", "2d", "1/3", "2/3", 0.5]], "relaxed_in": "r²SCAN", "starting_structure": "a measured one from the Crystallography Open Database"}, "ground_state": {"method": "r²SCAN", "program": "dft", "energy_above_hull_meV_per_atom": 19, "magnetic_order": "ferromagnetic", "kind_of_order_is_decided_in_this_method": false}, "notes_on_the_results": {"notes": ["With 2% less and more volume (steps of 0.02 in ln V), and the shape and atoms relaxed, in the same magnetic order, the pressure changes by +1.69 and −1.54 GPa, which is a bulk modulus of 80.5 GPa. Each 1% of volume changes a by 0.37% and c by 0.26%.", "The integral of the spin density's size, which is 0.15 μB per atom, changes by +1.36% when squeezed and by −1.38% when stretched, so d ln m/d ln V is −0.69. The net moment changes by +0.006 and −0.006 μB per formula unit.", "Its elastic constants didn't settle whether the structure is mechanically stable, and these results are for it with its symmetry kept.", "The remaining notes are on the crystal's structure and ground state.", "Another structure of this formula, one built by analogy with a form of YbAgSn, in space group P-6m2, lies 16 meV per atom below the crystal.", "The magnetic order is undecided, since the lowest states are too close to rank with confidence. DFT often gives a metal weak moments that the real one lacks, so this one's may not be real.", "Spin–orbit coupling takes the ground state's density of states at the Fermi level from 1.74 to 2.17 per eV per atom. So large a change may come from a sharp peak, and is then unreliable.", "Spin–orbit coupling takes the ground state's largest spin moment from 0.40 to 0.25 μB."]}, "run_times": {"this_property": ["r²SCAN relaxation in a fixed cell, 5 runs (9 atoms, 588 k-points, spin-polarised): from 65 s (1 step) to 2.3 min (3 steps) on 16 vCPUs (AMD EPYC), summing to 8.7 min."]}}